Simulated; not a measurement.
{"formula": "Ni2SiO4", "space_group": "Fd-3m", "property": "the elastic constants, and the bulk, shear and Young's moduli, in a hybrid", "method": {"name": "small strains in a hybrid, starting from the crystal as relaxed in B3LYP", "program": "dft", "run_in": "B3LYP", "as_run": ["The DFT code strained the relaxed crystal in B3LYP. Its stresses aren't corrected for its coarse k-mesh, since r²SCAN may not hold this insulator's state."], "in_general": "The crystal is strained slightly along each independent direction, in the hybrid that relaxed it and its own magnetic order. Each cell's atoms are relaxed on a coarse k-mesh, and r²SCAN's change of stress on a fine one corrects for that, except in a magnetic or correlated insulator, or where a strain nearly closes r²SCAN's gap. The moduli are Hill's means at 0 K. The DFT code relaxes the crystal and each strained cell's atoms, and gives the stresses. Our own scripts combine them and fit the constants."}, "caution": "Some of these results are doubtful; see the notes after them.", "structure": {"origin_choice": 2, "cell": {"a": 8.114}, "sites": [["Ni", "16c", 0, 0, 0], ["Si", "8b", 0.375, 0.375, 0.375], ["O", "32e", 0.2568, 0.2568, 0.2568]], "relaxed_in": "B3LYP", "starting_structure": "a measured one from the Crystallography Open Database"}, "values": {"bulk_modulus_in_GPa": 209, "shear_modulus_in_GPa": 105, "Young's_modulus_in_GPa": 270}, "notes_on_the_results": {"notes": ["The DFT code strained the relaxed crystal in B3LYP. Its stresses aren't corrected for its coarse k-mesh, since r²SCAN may not hold this insulator's state.", "Elastic constants in GPa (atoms relaxed under strains of about 1%, averaged over magnetic domains): C₁₁ = 344, C₁₂ = 142, C₄₄ = 108.", "A polycrystal, by Hill's mean: bulk modulus 209 GPa, shear modulus 105 GPa, Young's modulus 270 GPa, Poisson's ratio 0.28."]}, "run_times": {"this_calculation": ["B3LYP relaxation in a fixed cell for the elastic constants, 5 runs (28 atoms, 32 k-points, spin-polarised): from 81 s (3 steps) to 3.6 min (6 steps) on 16 vCPUs, summing to 10 min."]}}